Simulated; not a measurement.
{"formula": "BeO", "space_group": "P6_3mc", "property": "a first look at the phonon spectrum and its stability", "method": {"name": "harmonic phonons in a learned potential, starting from the crystal as relaxed in r²SCAN", "program": "the learned potential PET-OMat", "settings": {"potential": "PET-OMat"}, "run_in": "PET-OMat", "by_quantity": ["standard entropy: PET-OMat, harmonic, on a structure that the potential relaxed and DFT didn't, at 298 K", "heat capacity: PET-OMat, harmonic, at constant volume, on a structure that the potential relaxed and DFT didn't, at 298 K", "highest phonon at Γ without LO–TO splitting: PET-OMat, harmonic, on a structure that the potential relaxed and DFT didn't"], "in_general": "The potential, and not DFT, relaxes the crystal. Force constants come from moving each atom in a supercell. A potential has no electric fields or spins, so the LO–TO splitting is missing. In PET-MAD, 14 of 217 non-magnetic crystals known at room temperature have imaginary modes, and nine in ten of the stable ones' entropies lie within 8% of measured ones (CRC Handbook; Robie and Hemingway, 1995). The potential gives the forces, and no DFT is run. Our own scripts relax the crystal, and find the force constants and frequencies at the calculated wavevectors. phonopy interpolates, and the scripts sum over its modes."}, "notes": ["Dispersion: every mode's frequency in cm⁻¹ along three lines from Γ, in the reciprocal axes of the conventional cell, up to the wave that doubles the primitive cell. A point with * is interpolated."], "structure": {"cell": {"a": 2.69, "c": 4.37}, "sites": [["Be", "2b", "1/3", "2/3", 0], ["O", "2b", "1/3", "2/3", 0.3777]], "relaxed_in": "r²SCAN", "starting_structure": "a measured one from the Crystallography Open Database"}, "values": {"has_no_imaginary_phonon_by_a_learned_potential": true, "lowest_optical_phonon_at_Γ_(negative_if_imaginary)_by_a_learned_potential_in_cm⁻¹": 300, "highest_phonon_at_Γ_without_the_LO_shift_by_a_learned_potential_in_cm⁻¹": 849, "lowest_phonon_among_the_waves_that_double_the_cell_(negative_if_imaginary)_by_a_learned_potential_in_cm⁻¹": 216, "most_imaginary_phonon_(negative_or_0_if_there_is_none)_by_a_learned_potential_in_cm⁻¹": 0, "top_of_the_phonon_spectrum_by_a_learned_potential_in_cm⁻¹": 1040, "mean_phonon_frequency_by_a_learned_potential_in_cm⁻¹": 592, "ratio_of_the_lowest_phonon_gap's_upper_edge_to_its_lower_(1_if_there_is_no_gap)_by_a_learned_potential": 1, "zero-point_energy_by_a_learned_potential_in_meV_per_atom": 110.1, "vibrational_entropy_at_298_K_by_a_learned_potential_in_J/(K·mol_of_atoms)": 7.7, "harmonic_heat_capacity_at_298_K_by_a_learned_potential_in_J/(K·mol_of_atoms)": 13.4}, "notes_on_the_results": {"notes": ["Harmonic phonons in the learned potential PET-OMat, which learned PBE, from moving each atom in a supercell at least 10 Å across. The potential itself relaxed the crystal, to 7.06 Å³ per atom, and every value here is for that structure, which DFT didn't relax. The potential has no electric fields, so a polar insulator's LO–TO splitting is missing, and the top of its spectrum may be too low.", "Stability: no mode is imaginary at the wavevectors that were calculated, and the interpolation finds none between them, though it can miss a weak instability to a uniform strain.", "At Γ the optical modes are at 300 (×2), 657, 660 (×2), 670, 694 (×2) and 849 cm⁻¹. The whole spectrum's top is 1040 cm⁻¹.", "On the zone's boundary, where a wave doubles the cell, the lowest mode at each point is 216 cm⁻¹ at A, 302 cm⁻¹ at M and 382 cm⁻¹ at L. The softest has 65% of its kinetic energy on O and 35% on Be, and moves the atoms mostly perpendicular to c.", "The spectrum has no gap wider than 6 cm⁻¹.", "The mean frequency is 592 cm⁻¹. By element it is 651 for Be and 533 for O. At 298 K the root-mean-square displacement along one axis, averaged over all directions, is 0.067 Å for Be and 0.058 Å for O.", "The zero-point energy is 110.1 meV per atom, and the vibrational free energy, with it, is 103 meV per atom at 298 K, 58 at 600 K and −50 at 1000 K. At 298 K the entropy is 7.7 and the heat capacity at constant volume 13.4 J/(K·mol of atoms), which is 54% of 3R. These leave out anharmonicity, thermal expansion and any part of the electrons or spins.", "Along (ζ, 0, 0), ζ = 0: 0 (×3), 300 (×2), 657, 660 (×2), 670, 694 (×2), 849; ζ = 1/8*: 112, 118, 207, 322, 375, 654, 656, 662, 680, 696, 826, 838; ζ = 1/4: 218, 230, 384, 389, 508, 644, 649, 652, 683, 690, 795, 1001; ζ = 3/8*: 281, 339, 447, 516, 599, 608, 648, 649, 669, 671, 789, 987; ζ = 1/2: 302, 397, 458, 569, 582, 609, 646, 661, 669, 671, 843, 878.", "Along (ζ, ζ, 0), ζ = 0: as above; ζ = 1/6*: 265, 285, 403, 443, 533, 636, 647, 660, 674, 711, 787, 990; ζ = 1/4: 389, 412, 498, 561, 569, 592, 646, 662, 671, 699, 769, 882; ζ = 1/3*: 487 (×2), 492, 547 (×2), 615, 649 (×2), 677, 694, 775 (×2); ζ = 1/2: 302, 397, 458, 569, 582, 609, 646, 661, 669, 671, 843, 878.", "Along (0, 0, ζ), ζ = 0: as above; ζ = 1/8*: 61 (×2), 124, 295 (×2), 637, 661 (×2), 693 (×2), 790, 880; ζ = 1/4: 118 (×2), 227, 279 (×2), 591, 665 (×2), 689 (×2), 905, 982; ζ = 3/8*: 171 (×2), 252 (×2), 323, 530, 671 (×2), 684 (×2), 922, 1042; ζ = 1/2: 216 (×4), 432 (×2), 678 (×4), 984 (×2)."]}, "run_times": {"this_calculation": ["The learned potential PET-OMat, relaxation, and finite-displacement phonons in a supercell (256 atoms, 24 displacements): 25 s on 4 vCPUs (AMD EPYC).", "phonopy, phonon spectrum and thermal properties from given force constants (4 atoms): 3 s on 4 vCPUs (AMD EPYC).", "phonopy, phonon dispersion from given force constants (4 atoms): 2 s on 4 vCPUs (AMD EPYC).", "Together these used 2.0 vCPU-minutes."]}}